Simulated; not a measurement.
{"material": "amorphous Dy₂Mg₂O₅ on GaN", "family": "amorphous insulators on GaN and silicon carbide", "design": {"channel": "GaN", "host": "Dy", "guest": "Mg", "share": 0.5, "nitrogen": 0}, "what": "one periodic stack of amorphous Dy₂Mg₂O₅ and GaN(0001), with two interfaces", "formula": "Dy26Ga120Mg26H18N120O74", "method": "Quenched from the melt with the learned potential PET-MAD, and partly relaxed in r²SCAN (our DFT code) with the channel's inner planes held. The barriers use this stack's line-up, HSE06 edges for the channel, and dielectric-dependent PBE0 edges for the vibrating glass. The channel is two mirrored halves, whose backs are capped with hydrogen and face each other across a gap.", "check_against_measurements": {"summary": "Barriers for holes were compared with 18 photoemission values from three groups, mostly of simple oxides on GaN. A change of insulator within one group's values was 0.63 eV off, against 1.03 eV for predicting no change, but among the metal oxides alone it was hardly better than predicting no change. Barriers for electrons failed the same check (1.6 eV off, no better than no change), and oxynitrides, the interface's own dipole and the other properties are unchecked.", "properties": {"barrier for holes": {"bar": "missed, with an error in a change of 0.63 eV, where 0.5 was allowed and predicting no change gives 1.03", "least_change_taken_as_resolved": "0.65 eV"}}, "failed": {"barrier for electrons": "an error in a change of 1.63 eV, against a bar of 0.50 and 1.60 for predicting no change"}}, "known_limit": "Against 12 measured cases on GaN and SiC, ten of this method's conduction edges were within about 0.8 eV, as often high as low. MgO's was about 3 eV too low, and that of an oxide of Al and Ti 1.5 eV too high. So a change in the barrier for electrons between insulators was no better than predicting none. Where our DFT code holds a lanthanide's 4f shell in the core, it uses pslibrary's PAW files with an added f projector. That projector was set by agreement with VASP, so a repeat in VASP isn't wholly independent.", "caveats": ["The learned potential treated Dy as Y. DFT has Dy with its 4f shell in the core, so the edges leave out any 4f levels.", "By our own rule, a cell is partly crystallised if its cations' strongest Bragg peak is over half a perfect crystal's. Glassy ones have 0.15 to 0.4 of it, and some lie between.", "The hybrid's gaps of these glasses can miss those of real films by about 2 eV either way. Silica's is 9.9 eV against a measured 8.9 (Afanas'ev and Stesmans, 2000), and MgO's barriers on GaN are 2.3 eV for holes and 0.1 for electrons, against a measured 1.2 and 2.8 (Supardan and colleagues, 2019)."], "against_photoemission": "This very pair wasn't compared. In the check's MgO on GaN, the insulator's conduction edge over the channel's valence edge is 2.91 eV below one group's measured value, and the barrier for holes is 1.12 eV above one group's measured value. This design may miss by another amount.", "quench_ps": 13.8, "partly_crystallised": false, "strongest_bragg_peak_of_the_cations": 0.423, "barriers_ev": {"electrons": 1.199, "holes": 1.233}, "r2scan_gap_at_one_k_point_ev": 2.218, "largest_force_left_ev_angstrom": 0.227, "structure_from_learned_potential": {"lattice_angstrom": [[9.567, 5.524, 0.0], [-9.567, 5.524, 0.0], [0.0, 0.0, 47.562]], "sites_fractional": [["Ga", 0.0052, 0.504, 0.5904], ["Ga", 0.174, 0.8372, 0.5911], ["Ga", 0.0044, 0.0042, 0.5907], ["Ga", 0.1702, 0.3371, 0.5909], ["Ga", 0.3375, 0.6686, 0.5819], ["Ga", 0.3395, 0.1721, 0.5888], ["Ga", 0.5115, 0.5069, 0.5904], ["Ga", 0.6753, 0.8339, 0.5906], ["Ga", 0.4995, 0.9999, 0.5912], ["Ga", 0.6712, 0.3365, 0.5906], ["Ga", 0.8416, 0.6703, 0.5907], ["Ga", 0.8408, 0.1712, 0.5898], ["N", 0.1718, 0.6711, 0.5758], ["N", 0.3375, 0.0026, 0.5763], ["N", 0.1697, 0.1705, 0.5763], ["N", 0.3402, 0.5021, 0.5765], ["N", 0.5074, 0.8354, 0.5765], ["N", 0.506, 0.339, 0.5761], ["N", 0.6749, 0.6707, 0.5761], ["N", 0.837, 0.0022, 0.5766], ["N", 0.6687, 0.1659, 0.5775], ["N", 0.839, 0.5034, 0.5761], ["N", 0.0077, 0.8382, 0.577], ["N", 0.0053, 0.3378, 0.5762], ["Ga", 0.1649, 0.6671, 0.5345], ["Ga", 0.3337, 0.0, 0.5355], ["Ga", 0.1665, 0.1666, 0.5356], ["Ga", 0.334, 0.4977, 0.5347], ["Ga", 0.5034, 0.836, 0.5347], ["Ga", 0.5013, 0.3341, 0.5354], ["Ga", 0.6681, 0.6672, 0.5354], ["Ga", 0.8342, 0.0005, 0.5356], ["Ga", 0.667, 0.167, 0.5361], ["Ga", 0.8336, 0.5005, 0.5357], ["Ga", 0.0007, 0.834, 0.5359], ["Ga", 0.0006, 0.334, 0.5355], ["N", 0.0, 0.5, 0.5218], ["N", 0.1667, 0.8333, 0.5218], ["N", 0.0, 0.0, 0.5218], ["N", 0.1667, 0.3333, 0.5218], ["N", 0.3333, 0.6667, 0.5218], ["N", 0.3333, 0.1667, 0.5218], ["N", 0.5, 0.5, 0.5218], ["N", 0.6667, 0.8333, 0.5218], ["N", 0.5, 0.0, 0.5218], ["N", 0.6667, 0.3333, 0.5218], ["N", 0.8333, 0.6667, 0.5218], ["N", 0.8333, 0.1667, 0.5218], ["Ga", 0.0, 0.5, 0.4807], ["Ga", 0.1667, 0.8333, 0.4807], ["Ga", 0.0, 0.0, 0.4807], ["Ga", 0.1667, 0.3333, 0.4807], ["Ga", 0.3333, 0.6667, 0.4807], ["Ga", 0.3333, 0.1667, 0.4807], ["Ga", 0.5, 0.5, 0.4807], ["Ga", 0.6667, 0.8333, 0.4807], ["Ga", 0.5, 0.0, 0.4807], ["Ga", 0.6667, 0.3333, 0.4807], ["Ga", 0.8333, 0.6667, 0.4807], ["Ga", 0.8333, 0.1667, 0.4807], ["N", 0.1667, 0.6667, 0.4672], ["N", 0.3333, 1.0, 0.4672], ["N", 0.1667, 0.1667, 0.4672], ["N", 0.3333, 0.5, 0.4672], ["N", 0.5, 0.8333, 0.4672], ["N", 0.5, 0.3333, 0.4672], ["N", 0.6667, 0.6667, 0.4672], ["N", 0.8333, 1.0, 0.4672], ["N", 0.6667, 0.1667, 0.4672], ["N", 0.8333, 0.5, 0.4672], ["N", 0.0, 0.8333, 0.4672], ["N", 1.0, 0.3333, 0.4672], ["Ga", 0.1667, 0.6667, 0.4261], ["Ga", 0.3333, 1.0, 0.4261], ["Ga", 0.1667, 0.1667, 0.4261], ["Ga", 0.3333, 0.5, 0.4261], ["Ga", 0.5, 0.8333, 0.4261], ["Ga", 0.5, 0.3333, 0.4261], ["Ga", 0.6667, 0.6667, 0.4261], ["Ga", 0.8333, 1.0, 0.4261], ["Ga", 0.6667, 0.1667, 0.4261], ["Ga", 0.8333, 0.5, 0.4261], ["Ga", 0.0, 0.8333, 0.4261], ["Ga", 1.0, 0.3333, 0.4261], ["N", 0.0, 0.5, 0.4126], ["N", 0.1667, 0.8333, 0.4126], ["N", 0.0, 0.0, 0.4126], ["N", 0.1667, 0.3333, 0.4126], ["N", 0.3333, 0.6667, 0.4126], ["N", 0.3333, 0.1667, 0.4126], ["N", 0.5, 0.5, 0.4126], ["N", 0.6667, 0.8333, 0.4126], ["N", 0.5, 0.0, 0.4126], ["N", 0.6667, 0.3333, 0.4126], ["N", 0.8333, 0.6667, 0.4126], ["N", 0.8333, 0.1667, 0.4126], ["Ga", 0.0, 0.5, 0.3715], ["Ga", 0.1667, 0.8333, 0.3715], ["Ga", 0.0, 0.0, 0.3715], ["Ga", 0.1667, 0.3333, 0.3715], ["Ga", 0.3333, 0.6667, 0.3715], ["Ga", 0.3333, 0.1667, 0.3715], ["Ga", 0.5, 0.5, 0.3715], ["Ga", 0.6667, 0.8333, 0.3715], ["Ga", 0.5, 0.0, 0.3715], ["Ga", 0.6667, 0.3333, 0.3715], ["Ga", 0.8333, 0.6667, 0.3715], ["Ga", 0.8333, 0.1667, 0.3715], ["N", 0.1667, 0.6667, 0.358], ["N", 0.3333, 1.0, 0.358], ["N", 0.1667, 0.1667, 0.358], ["N", 0.3333, 0.5, 0.358], ["N", 0.5, 0.8333, 0.358], ["N", 0.5, 0.3333, 0.358], ["N", 0.6667, 0.6667, 0.358], ["N", 0.8333, 1.0, 0.358], ["N", 0.6667, 0.1667, 0.358], ["N", 0.8333, 0.5, 0.358], ["N", 0.0, 0.8333, 0.358], ["N", 1.0, 0.3333, 0.358], ["H", 0.3333, 1.0, 0.3366], ["H", 0.1667, 0.1667, 0.3366], ["H", 0.3333, 0.5, 0.3366], ["H", 0.5, 0.8333, 0.3366], ["H", 0.6667, 0.6667, 0.3366], ["H", 0.6667, 0.1667, 0.3366], ["H", 0.8333, 0.5, 0.3366], ["H", 0.0, 0.8333, 0.3366], ["H", 1.0, 0.3333, 0.3366], ["Ga", 0.0017, 0.498, 0.0], ["Ga", 0.1607, 0.8304, 0.9988], ["Ga", 0.9997, 0.0027, 0.0079], ["Ga", 0.17, 0.3383, 0.0014], ["Ga", 0.3346, 0.6684, 0.9992], ["Ga", 0.3343, 0.1635, 0.9996], ["Ga", 0.4957, 0.4961, 0.999], ["Ga", 0.6659, 0.8308, 0.0007], ["Ga", 0.5009, 0.0006, 0.001], ["Ga", 0.6671, 0.3375, 1.0], ["Ga", 0.8278, 0.6659, 0.9991], ["Ga", 0.8319, 0.1681, 0.9993], ["N", 0.1657, 0.6678, 0.013], ["N", 0.3289, 0.9949, 0.0132], ["N", 0.1689, 0.1679, 0.014], ["N", 0.3352, 0.5041, 0.0141], ["N", 0.5012, 0.8345, 0.014], ["N", 0.4975, 0.3308, 0.0135], ["N", 0.6636, 0.6627, 0.0138], ["N", 0.8319, 0.0014, 0.0139], ["N", 0.6668, 0.1693, 0.0137], ["N", 0.8365, 0.5043, 0.0132], ["N", 0.996, 0.8324, 0.0132], ["N", 0.9993, 0.3316, 0.014], ["Ga", 0.167, 0.6667, 0.0541], ["Ga", 0.3328, 0.9992, 0.0543], ["Ga", 0.1693, 0.1689, 0.0555], ["Ga", 0.3348, 0.5017, 0.0546], ["Ga", 0.4996, 0.8331, 0.0546], ["Ga", 0.5002, 0.3335, 0.0543], ["Ga", 0.666, 0.6654, 0.0544], ["Ga", 0.831, 0.0004, 0.0555], ["Ga", 0.6667, 0.1674, 0.0545], ["Ga", 0.8339, 0.5004, 0.0542], ["Ga", 0.9996, 0.8308, 0.0552], ["Ga", 0.9997, 0.3332, 0.0547], ["N", 0.0, 0.5, 0.0681], ["N", 0.1667, 0.8333, 0.0681], ["N", 0.0, 0.0, 0.0681], ["N", 0.1667, 0.3333, 0.0681], ["N", 0.3333, 0.6667, 0.0681], ["N", 0.3333, 0.1667, 0.0681], ["N", 0.5, 0.5, 0.0681], ["N", 0.6667, 0.8333, 0.0681], ["N", 0.5, 0.0, 0.0681], ["N", 0.6667, 0.3333, 0.0681], ["N", 0.8333, 0.6667, 0.0681], ["N", 0.8333, 0.1667, 0.0681], ["Ga", 0.0, 0.5, 0.1092], ["Ga", 0.1667, 0.8333, 0.1092], ["Ga", 0.0, 0.0, 0.1092], ["Ga", 0.1667, 0.3333, 0.1092], ["Ga", 0.3333, 0.6667, 0.1092], ["Ga", 0.3333, 0.1667, 0.1092], ["Ga", 0.5, 0.5, 0.1092], ["Ga", 0.6667, 0.8333, 0.1092], ["Ga", 0.5, 0.0, 0.1092], ["Ga", 0.6667, 0.3333, 0.1092], ["Ga", 0.8333, 0.6667, 0.1092], ["Ga", 0.8333, 0.1667, 0.1092], ["N", 0.1667, 0.6667, 0.1227], ["N", 0.3333, 1.0, 0.1227], ["N", 0.1667, 0.1667, 0.1227], ["N", 0.3333, 0.5, 0.1227], ["N", 0.5, 0.8333, 0.1227], ["N", 0.5, 0.3333, 0.1227], ["N", 0.6667, 0.6667, 0.1227], ["N", 0.8333, 1.0, 0.1227], ["N", 0.6667, 0.1667, 0.1227], ["N", 0.8333, 0.5, 0.1227], ["N", 0.0, 0.8333, 0.1227], ["N", 1.0, 0.3333, 0.1227], ["Ga", 0.1667, 0.6667, 0.1638], ["Ga", 0.3333, 1.0, 0.1638], ["Ga", 0.1667, 0.1667, 0.1638], ["Ga", 0.3333, 0.5, 0.1638], ["Ga", 0.5, 0.8333, 0.1638], ["Ga", 0.5, 0.3333, 0.1638], ["Ga", 0.6667, 0.6667, 0.1638], ["Ga", 0.8333, 1.0, 0.1638], ["Ga", 0.6667, 0.1667, 0.1638], ["Ga", 0.8333, 0.5, 0.1638], ["Ga", 0.0, 0.8333, 0.1638], ["Ga", 1.0, 0.3333, 0.1638], ["N", 0.0, 0.5, 0.1773], ["N", 0.1667, 0.8333, 0.1773], ["N", 0.0, 0.0, 0.1773], ["N", 0.1667, 0.3333, 0.1773], ["N", 0.3333, 0.6667, 0.1773], ["N", 0.3333, 0.1667, 0.1773], ["N", 0.5, 0.5, 0.1773], ["N", 0.6667, 0.8333, 0.1773], ["N", 0.5, 0.0, 0.1773], ["N", 0.6667, 0.3333, 0.1773], ["N", 0.8333, 0.6667, 0.1773], ["N", 0.8333, 0.1667, 0.1773], ["Ga", 0.0, 0.5, 0.2184], ["Ga", 0.1667, 0.8333, 0.2184], ["Ga", 0.0, 0.0, 0.2184], ["Ga", 0.1667, 0.3333, 0.2184], ["Ga", 0.3333, 0.6667, 0.2184], ["Ga", 0.3333, 0.1667, 0.2184], ["Ga", 0.5, 0.5, 0.2184], ["Ga", 0.6667, 0.8333, 0.2184], ["Ga", 0.5, 0.0, 0.2184], ["Ga", 0.6667, 0.3333, 0.2184], ["Ga", 0.8333, 0.6667, 0.2184], ["Ga", 0.8333, 0.1667, 0.2184], ["N", 0.1667, 0.6667, 0.2319], ["N", 0.3333, 1.0, 0.2319], ["N", 0.1667, 0.1667, 0.2319], ["N", 0.3333, 0.5, 0.2319], ["N", 0.5, 0.8333, 0.2319], ["N", 0.5, 0.3333, 0.2319], ["N", 0.6667, 0.6667, 0.2319], ["N", 0.8333, 1.0, 0.2319], ["N", 0.6667, 0.1667, 0.2319], ["N", 0.8333, 0.5, 0.2319], ["N", 0.0, 0.8333, 0.2319], ["N", 1.0, 0.3333, 0.2319], ["H", 0.3333, 1.0, 0.2533], ["H", 0.1667, 0.1667, 0.2533], ["H", 0.3333, 0.5, 0.2533], ["H", 0.5, 0.8333, 0.2533], ["H", 0.6667, 0.6667, 0.2533], ["H", 0.6667, 0.1667, 0.2533], ["H", 0.8333, 0.5, 0.2533], ["H", 0.0, 0.8333, 0.2533], ["H", 1.0, 0.3333, 0.2533], ["O", 0.3375, 0.0026, 0.6852], ["O", 0.6914, 0.1683, 0.6789], ["O", 0.7775, 0.9607, 0.8594], ["O", 0.985, 0.6077, 0.851], ["O", 0.5306, 0.7164, 0.851], ["Mg", 0.8528, 0.4808, 0.7446], ["Mg", 0.0572, 0.0945, 0.7659], ["Dy", 0.7421, 0.1365, 0.8719], ["O", 0.5341, 0.3744, 0.6808], ["O", 0.6441, 0.0275, 0.7455], ["O", 0.2645, 0.8465, 0.7527], ["O", 0.1037, 0.1891, 0.9149], ["Dy", 0.3744, 0.5568, 0.8807], ["Mg", 0.6461, 0.1936, 0.7575], ["O", 0.9486, 0.686, 0.7354], ["O", 0.9656, 0.6294, 0.9144], ["O", 0.2008, 0.0716, 0.79], ["Dy", 0.5352, 0.2007, 0.6992], ["O", 0.0142, 0.5021, 0.767], ["O", 0.0059, 0.3321, 0.6825], ["O", 0.6624, 0.5283, 0.736], ["O", 0.657, 0.5853, 0.796], ["Mg", 0.0185, 0.6752, 0.6497], ["O", 0.5024, 0.0083, 0.9622], ["Mg", 0.5429, 0.6802, 0.6553], ["O", 0.5234, 0.0131, 0.8513], ["O", 0.8506, 0.0128, 0.688], ["O", 0.325, 0.1443, 0.9612], ["Mg", 0.0263, 0.193, 0.6501], ["O", 0.5665, 0.6963, 0.9095], ["Dy", 0.4447, 0.7956, 0.748], ["Dy", 0.5882, 0.1802, 0.8198], ["Dy", 0.1543, 0.8413, 0.7107], ["O", 0.0056, 0.8369, 0.6786], ["Dy", 0.56, 0.3616, 0.873], ["O", 0.0699, 0.0536, 0.8397], ["O", 0.0331, 0.2119, 0.7366], ["Dy", 0.1856, 0.0118, 0.6515], ["Mg", 0.0318, 0.9225, 0.8089], ["O", 0.4666, 0.1835, 0.7474], ["Mg", 0.4498, 0.9985, 0.8886], ["O", 0.7492, 0.3071, 0.7268], ["Dy", 0.8571, 0.3606, 0.6532], ["Mg", 0.5491, 0.5296, 0.7033], ["Dy", 0.1405, 0.402, 0.7644], ["O", 0.8505, 0.6797, 0.6292], ["Dy", 0.6709, 0.0054, 0.6506], ["O", 0.1895, 0.7036, 0.6809], ["O", 0.0656, 0.2367, 0.7958], ["Mg", 0.683, 0.8455, 0.7026], ["Dy", 0.2063, 0.5248, 0.6919], ["O", 0.462, 0.279, 0.8315], ["Mg", 0.854, 0.8369, 0.6503], ["O", 0.6927, 0.345, 0.7864], ["Dy", 0.3231, 0.3058, 0.9363], ["Mg", 0.7119, 0.9561, 0.7762], ["O", 0.9078, 0.8405, 0.8981], ["Dy", 0.5301, 0.3905, 0.7688], ["O", 0.6872, 0.3593, 0.9618], ["O", 0.1837, 0.3421, 0.9637], ["O", 0.7229, 0.5903, 0.8619], ["O", 0.6523, 0.7896, 0.7419], ["Dy", 0.9958, 0.4423, 0.8722], ["Mg", 0.595, 0.8986, 0.8327], ["O", 0.0017, 0.0089, 0.6299], ["O", 0.4116, 0.3966, 0.8951], ["Mg", 0.9731, 0.7979, 0.9341], ["Dy", 0.0148, 0.3035, 0.936], ["O", 0.3369, 0.6892, 0.9611], ["Dy", 0.3544, 0.3491, 0.6526], ["O", 0.1814, 0.3463, 0.6289], ["O", 0.1395, 0.8331, 0.9593], ["O", 0.722, 0.0758, 0.8097], ["O", 0.7359, 0.325, 0.8495], ["Mg", 0.0501, 0.0836, 0.7062], ["Dy", 0.7977, 0.7317, 0.763], ["O", 0.6843, 0.3498, 0.6284], ["O", 0.6848, 0.8313, 0.6299], ["Mg", 0.9119, 0.6811, 0.8796], ["O", 0.5141, 0.7996, 0.7922], ["Dy", 0.9912, 0.0535, 0.8801], ["O", 0.8834, 0.9427, 0.7851], ["O", 0.1842, 0.8342, 0.6299], ["O", 0.8534, 0.5317, 0.6745], ["O", 0.5288, 0.5267, 0.6292], ["O", 0.4852, 0.9614, 0.6289], ["Mg", 0.6419, 0.6506, 0.9441], ["Dy", 0.6616, 0.1888, 0.9363], ["Mg", 0.847, 0.6643, 0.6986], ["O", 0.5233, 0.8308, 0.679], ["O", 0.4913, 0.4844, 0.9608], ["O", 0.9597, 0.7296, 0.7955], ["O", 0.6986, 0.6947, 0.6819], ["Dy", 0.8441, 0.1863, 0.7126], ["O", 0.3967, 0.5306, 0.6806], ["Dy", 0.8112, 0.5396, 0.8217], ["O", 0.022, 0.5229, 0.6282], ["Mg", 0.9157, 0.1176, 0.8221], ["Mg", 0.6971, 0.7637, 0.8761], ["O", 0.3285, 0.8623, 0.9149], ["Mg", 0.8521, 0.5131, 0.946], ["Mg", 0.6902, 0.5076, 0.6487], ["O", 0.1711, 0.5105, 0.9022], ["O", 0.2858, 0.581, 0.7355], ["O", 0.1191, 0.0039, 0.7342], ["Dy", 0.4742, 0.6003, 0.8116], ["O", 0.8229, 0.6685, 0.9595], ["O", 0.303, 0.4567, 0.8399], ["Mg", 0.3539, 0.8576, 0.6601], ["O", 0.3523, 0.415, 0.782], ["O", 0.3425, 0.1783, 0.627], ["Dy", 0.5248, 0.8391, 0.9362], ["O", 0.8309, 0.17, 0.961], ["Mg", 0.3261, 0.983, 0.946], ["Dy", 0.2452, 0.2505, 0.8201], ["Mg", 0.2804, 0.0356, 0.7579], ["O", 0.1701, 0.1787, 0.6752], ["O", 0.6249, 0.0136, 0.9073], ["O", 0.9631, 0.2381, 0.8583], ["O", 0.513, 0.1897, 0.9026], ["O", 0.8573, 0.177, 0.6289], ["O", 0.0072, 0.4929, 0.9611], ["Dy", 0.1694, 0.6637, 0.9329], ["O", 0.6709, 0.8216, 0.963], ["Mg", 0.0813, 0.7009, 0.7691], ["O", 0.8502, 0.3084, 0.9065]]}, "structure_after_r2scan": {"lattice_angstrom": [[9.567, 5.524, 0.0], [-9.567, 5.524, 0.0], [0.0, 0.0, 47.562]], "sites_fractional": [["Ga", 0.003, 0.5016, 0.5903], ["Ga", 0.1711, 0.8344, 0.5914], ["Ga", 0.0013, 0.0005, 0.5912], ["Ga", 0.167, 0.334, 0.5912], ["Ga", 0.3357, 0.6671, 0.5824], ["Ga", 0.3361, 0.1685, 0.5894], ["Ga", 0.5077, 0.5033, 0.5907], ["Ga", 0.672, 0.8299, 0.5909], ["Ga", 0.4967, 0.9971, 0.5913], ["Ga", 0.6683, 0.3341, 0.5902], ["Ga", 0.8382, 0.667, 0.5912], ["Ga", 0.8372, 0.1673, 0.5897], ["N", 0.1697, 0.6691, 0.576], ["N", 0.3349, 0.9999, 0.5766], ["N", 0.1668, 0.1674, 0.5767], ["N", 0.3372, 0.4997, 0.5769], ["N", 0.5056, 0.8336, 0.5766], ["N", 0.5022, 0.3356, 0.5763], ["N", 0.6717, 0.6669, 0.5764], ["N", 0.8344, 0.9986, 0.5768], ["N", 0.6661, 0.1635, 0.5775], ["N", 0.8367, 0.5013, 0.5762], ["N", 0.0048, 0.8351, 0.5773], ["N", 0.0025, 0.3349, 0.5764], ["Ga", 0.1647, 0.6671, 0.5347], ["Ga", 0.3333, 0.9999, 0.5357], ["Ga", 0.1661, 0.1662, 0.5359], ["Ga", 0.3338, 0.4975, 0.535], ["Ga", 0.5032, 0.8358, 0.5349], ["Ga", 0.5006, 0.3336, 0.5356], ["Ga", 0.6678, 0.6667, 0.5357], ["Ga", 0.834, 0.9999, 0.5358], ["Ga", 0.6666, 0.1665, 0.5361], ["Ga", 0.8334, 0.5005, 0.5357], ["Ga", 0.0003, 0.8337, 0.5362], ["Ga", 0.0003, 0.3336, 0.5356], ["N", 0.0, 0.5, 0.5218], ["N", 0.1667, 0.8333, 0.5218], ["N", 0.0, 0.0, 0.5218], ["N", 0.1667, 0.3333, 0.5218], ["N", 0.3333, 0.6667, 0.5218], ["N", 0.3333, 0.1667, 0.5218], ["N", 0.5, 0.5, 0.5218], ["N", 0.6667, 0.8333, 0.5218], ["N", 0.5, 0.0, 0.5218], ["N", 0.6667, 0.3333, 0.5218], ["N", 0.8333, 0.6667, 0.5218], ["N", 0.8333, 0.1667, 0.5218], ["Ga", 0.0, 0.5, 0.4807], ["Ga", 0.1667, 0.8333, 0.4807], ["Ga", 0.0, 0.0, 0.4807], ["Ga", 0.1667, 0.3333, 0.4807], ["Ga", 0.3333, 0.6667, 0.4807], ["Ga", 0.3333, 0.1667, 0.4807], ["Ga", 0.5, 0.5, 0.4807], ["Ga", 0.6667, 0.8333, 0.4807], ["Ga", 0.5, 0.0, 0.4807], ["Ga", 0.6667, 0.3333, 0.4807], ["Ga", 0.8333, 0.6667, 0.4807], ["Ga", 0.8333, 0.1667, 0.4807], ["N", 0.1667, 0.6667, 0.4672], ["N", 0.3333, 1.0, 0.4672], ["N", 0.1667, 0.1667, 0.4672], ["N", 0.3333, 0.5, 0.4672], ["N", 0.5, 0.8333, 0.4672], ["N", 0.5, 0.3333, 0.4672], ["N", 0.6667, 0.6667, 0.4672], ["N", 0.8333, 1.0, 0.4672], ["N", 0.6667, 0.1667, 0.4672], ["N", 0.8333, 0.5, 0.4672], ["N", 0.0, 0.8333, 0.4672], ["N", 1.0, 0.3333, 0.4672], ["Ga", 0.1667, 0.6667, 0.4261], ["Ga", 0.3333, 1.0, 0.4261], ["Ga", 0.1667, 0.1667, 0.4261], ["Ga", 0.3333, 0.5, 0.4261], ["Ga", 0.5, 0.8333, 0.4261], ["Ga", 0.5, 0.3333, 0.4261], ["Ga", 0.6667, 0.6667, 0.4261], ["Ga", 0.8333, 1.0, 0.4261], ["Ga", 0.6667, 0.1667, 0.4261], ["Ga", 0.8333, 0.5, 0.4261], ["Ga", 0.0, 0.8333, 0.4261], ["Ga", 1.0, 0.3333, 0.4261], ["N", 0.0, 0.5, 0.4126], ["N", 0.1667, 0.8333, 0.4126], ["N", 0.0, 0.0, 0.4126], ["N", 0.1667, 0.3333, 0.4126], ["N", 0.3333, 0.6667, 0.4126], ["N", 0.3333, 0.1667, 0.4126], ["N", 0.5, 0.5, 0.4126], ["N", 0.6667, 0.8333, 0.4126], ["N", 0.5, 0.0, 0.4126], ["N", 0.6667, 0.3333, 0.4126], ["N", 0.8333, 0.6667, 0.4126], ["N", 0.8333, 0.1667, 0.4126], ["Ga", 0.0, 0.5, 0.3715], ["Ga", 0.1667, 0.8333, 0.3715], ["Ga", 0.0, 0.0, 0.3715], ["Ga", 0.1667, 0.3333, 0.3715], ["Ga", 0.3333, 0.6667, 0.3715], ["Ga", 0.3333, 0.1667, 0.3715], ["Ga", 0.5, 0.5, 0.3715], ["Ga", 0.6667, 0.8333, 0.3715], ["Ga", 0.5, 0.0, 0.3715], ["Ga", 0.6667, 0.3333, 0.3715], ["Ga", 0.8333, 0.6667, 0.3715], ["Ga", 0.8333, 0.1667, 0.3715], ["N", 0.1667, 0.6667, 0.358], ["N", 0.3333, 1.0, 0.358], ["N", 0.1667, 0.1667, 0.358], ["N", 0.3333, 0.5, 0.358], ["N", 0.5, 0.8333, 0.358], ["N", 0.5, 0.3333, 0.358], ["N", 0.6667, 0.6667, 0.358], ["N", 0.8333, 1.0, 0.358], ["N", 0.6667, 0.1667, 0.358], ["N", 0.8333, 0.5, 0.358], ["N", 0.0, 0.8333, 0.358], ["N", 1.0, 0.3333, 0.358], ["H", 0.3333, 1.0, 0.3366], ["H", 0.1667, 0.1667, 0.3366], ["H", 0.3333, 0.5, 0.3366], ["H", 0.5, 0.8333, 0.3366], ["H", 0.6667, 0.6667, 0.3366], ["H", 0.6667, 0.1667, 0.3366], ["H", 0.8333, 0.5, 0.3366], ["H", 0.0, 0.8333, 0.3366], ["H", 1.0, 0.3333, 0.3366], ["Ga", 0.0, 0.4969, 0.9998], ["Ga", 0.158, 0.8294, 0.9985], ["Ga", 0.9984, 0.0024, 0.0074], ["Ga", 0.1669, 0.3366, 0.0008], ["Ga", 0.3321, 0.6682, 0.9987], ["Ga", 0.3319, 0.1624, 0.9991], ["Ga", 0.4924, 0.4944, 0.9984], ["Ga", 0.6635, 0.8303, 0.0002], ["Ga", 0.5003, 0.0006, 0.0001], ["Ga", 0.6644, 0.3354, 0.999], ["Ga", 0.8252, 0.6663, 0.9995], ["Ga", 0.8303, 0.1678, 0.9984], ["N", 0.1638, 0.6671, 0.0129], ["N", 0.3279, 0.9943, 0.0127], ["N", 0.1678, 0.1676, 0.0138], ["N", 0.3325, 0.503, 0.0136], ["N", 0.4992, 0.8343, 0.0135], ["N", 0.4959, 0.33, 0.013], ["N", 0.66, 0.6617, 0.0136], ["N", 0.8302, 0.0009, 0.0134], ["N", 0.6657, 0.1688, 0.0132], ["N", 0.8336, 0.5028, 0.0127], ["N", 0.9943, 0.832, 0.0133], ["N", 0.9972, 0.3306, 0.0137], ["Ga", 0.1667, 0.6666, 0.0539], ["Ga", 0.3328, 0.9991, 0.054], ["Ga", 0.1692, 0.1689, 0.0553], ["Ga", 0.3343, 0.5015, 0.0542], ["Ga", 0.4992, 0.8332, 0.0543], ["Ga", 0.5, 0.3334, 0.054], ["Ga", 0.6652, 0.6653, 0.0543], ["Ga", 0.8307, 0.0004, 0.0551], ["Ga", 0.6665, 0.1673, 0.0541], ["Ga", 0.8334, 0.5, 0.0539], ["Ga", 0.9994, 0.831, 0.0551], ["Ga", 0.9994, 0.333, 0.0544], ["N", 0.0, 0.5, 0.0681], ["N", 0.1667, 0.8333, 0.0681], ["N", 0.0, 0.0, 0.0681], ["N", 0.1667, 0.3333, 0.0681], ["N", 0.3333, 0.6667, 0.0681], ["N", 0.3333, 0.1667, 0.0681], ["N", 0.5, 0.5, 0.0681], ["N", 0.6667, 0.8333, 0.0681], ["N", 0.5, 0.0, 0.0681], ["N", 0.6667, 0.3333, 0.0681], ["N", 0.8333, 0.6667, 0.0681], ["N", 0.8333, 0.1667, 0.0681], ["Ga", 0.0, 0.5, 0.1092], ["Ga", 0.1667, 0.8333, 0.1092], ["Ga", 0.0, 0.0, 0.1092], ["Ga", 0.1667, 0.3333, 0.1092], ["Ga", 0.3333, 0.6667, 0.1092], ["Ga", 0.3333, 0.1667, 0.1092], ["Ga", 0.5, 0.5, 0.1092], ["Ga", 0.6667, 0.8333, 0.1092], ["Ga", 0.5, 0.0, 0.1092], ["Ga", 0.6667, 0.3333, 0.1092], ["Ga", 0.8333, 0.6667, 0.1092], ["Ga", 0.8333, 0.1667, 0.1092], ["N", 0.1667, 0.6667, 0.1227], ["N", 0.3333, 1.0, 0.1227], ["N", 0.1667, 0.1667, 0.1227], ["N", 0.3333, 0.5, 0.1227], ["N", 0.5, 0.8333, 0.1227], ["N", 0.5, 0.3333, 0.1227], ["N", 0.6667, 0.6667, 0.1227], ["N", 0.8333, 1.0, 0.1227], ["N", 0.6667, 0.1667, 0.1227], ["N", 0.8333, 0.5, 0.1227], ["N", 0.0, 0.8333, 0.1227], ["N", 1.0, 0.3333, 0.1227], ["Ga", 0.1667, 0.6667, 0.1638], ["Ga", 0.3333, 1.0, 0.1638], ["Ga", 0.1667, 0.1667, 0.1638], ["Ga", 0.3333, 0.5, 0.1638], ["Ga", 0.5, 0.8333, 0.1638], ["Ga", 0.5, 0.3333, 0.1638], ["Ga", 0.6667, 0.6667, 0.1638], ["Ga", 0.8333, 1.0, 0.1638], ["Ga", 0.6667, 0.1667, 0.1638], ["Ga", 0.8333, 0.5, 0.1638], ["Ga", 0.0, 0.8333, 0.1638], ["Ga", 1.0, 0.3333, 0.1638], ["N", 0.0, 0.5, 0.1773], ["N", 0.1667, 0.8333, 0.1773], ["N", 0.0, 0.0, 0.1773], ["N", 0.1667, 0.3333, 0.1773], ["N", 0.3333, 0.6667, 0.1773], ["N", 0.3333, 0.1667, 0.1773], ["N", 0.5, 0.5, 0.1773], ["N", 0.6667, 0.8333, 0.1773], ["N", 0.5, 0.0, 0.1773], ["N", 0.6667, 0.3333, 0.1773], ["N", 0.8333, 0.6667, 0.1773], ["N", 0.8333, 0.1667, 0.1773], ["Ga", 0.0, 0.5, 0.2184], ["Ga", 0.1667, 0.8333, 0.2184], ["Ga", 0.0, 0.0, 0.2184], ["Ga", 0.1667, 0.3333, 0.2184], ["Ga", 0.3333, 0.6667, 0.2184], ["Ga", 0.3333, 0.1667, 0.2184], ["Ga", 0.5, 0.5, 0.2184], ["Ga", 0.6667, 0.8333, 0.2184], ["Ga", 0.5, 0.0, 0.2184], ["Ga", 0.6667, 0.3333, 0.2184], ["Ga", 0.8333, 0.6667, 0.2184], ["Ga", 0.8333, 0.1667, 0.2184], ["N", 0.1667, 0.6667, 0.2319], ["N", 0.3333, 1.0, 0.2319], ["N", 0.1667, 0.1667, 0.2319], ["N", 0.3333, 0.5, 0.2319], ["N", 0.5, 0.8333, 0.2319], ["N", 0.5, 0.3333, 0.2319], ["N", 0.6667, 0.6667, 0.2319], ["N", 0.8333, 1.0, 0.2319], ["N", 0.6667, 0.1667, 0.2319], ["N", 0.8333, 0.5, 0.2319], ["N", 0.0, 0.8333, 0.2319], ["N", 1.0, 0.3333, 0.2319], ["H", 0.3333, 1.0, 0.2533], ["H", 0.1667, 0.1667, 0.2533], ["H", 0.3333, 0.5, 0.2533], ["H", 0.5, 0.8333, 0.2533], ["H", 0.6667, 0.6667, 0.2533], ["H", 0.6667, 0.1667, 0.2533], ["H", 0.8333, 0.5, 0.2533], ["H", 0.0, 0.8333, 0.2533], ["H", 1.0, 0.3333, 0.2533], ["O", 0.3273, 0.9928, 0.6873], ["O", 0.6827, 0.1642, 0.678], ["O", 0.7509, 0.9478, 0.8528], ["O", 0.9665, 0.5714, 0.8516], ["O", 0.5089, 0.6955, 0.8509], ["Mg", 0.8046, 0.4414, 0.7506], ["Mg", 0.0302, 0.0684, 0.7667], ["Dy", 0.7259, 0.1426, 0.8689], ["O", 0.5243, 0.3624, 0.6818], ["O", 0.6186, 0.9874, 0.7398], ["O", 0.2343, 0.8168, 0.7543], ["O", 0.0896, 0.1824, 0.9126], ["Dy", 0.3667, 0.5516, 0.8833], ["Mg", 0.6368, 0.1466, 0.7634], ["O", 0.9158, 0.6601, 0.737], ["O", 0.9573, 0.6313, 0.9161], ["O", 0.1641, 0.0505, 0.7926], ["Dy", 0.5313, 0.191, 0.6996], ["O", 0.9865, 0.4748, 0.7676], ["O", 0.9913, 0.3186, 0.6826], ["O", 0.6197, 0.4837, 0.7401], ["O", 0.6206, 0.5622, 0.7988], ["Mg", 0.0108, 0.6675, 0.6503], ["O", 0.5019, 0.0094, 0.9611], ["Mg", 0.5327, 0.669, 0.6565], ["O", 0.4971, 0.996, 0.8486], ["O", 0.8309, 0.9963, 0.6882], ["O", 0.3184, 0.1406, 0.9606], ["Mg", 0.0182, 0.1854, 0.6503], ["O", 0.5572, 0.6901, 0.9093], ["Dy", 0.4103, 0.7663, 0.7483], ["Dy", 0.5342, 0.1525, 0.8165], ["Dy", 0.1416, 0.8299, 0.7121], ["O", 0.9945, 0.8278, 0.6799], ["Dy", 0.5395, 0.3479, 0.8705], ["O", 0.0578, 0.0245, 0.8438], ["O", 0.0088, 0.188, 0.7369], ["Dy", 0.1771, 0.0032, 0.6529], ["Mg", 0.0005, 0.8978, 0.8113], ["O", 0.4515, 0.1332, 0.7699], ["Mg", 0.44, 0.9893, 0.8874], ["O", 0.7117, 0.2676, 0.7306], ["Dy", 0.8489, 0.3526, 0.6525], ["Mg", 0.5343, 0.5154, 0.7059], ["Dy", 0.1123, 0.377, 0.7647], ["O", 0.8431, 0.6738, 0.6297], ["Dy", 0.6624, 0.9944, 0.651], ["O", 0.1782, 0.6945, 0.6815], ["O", 0.0289, 0.207, 0.7956], ["Mg", 0.6601, 0.8348, 0.7051], ["Dy", 0.191, 0.5114, 0.6915], ["O", 0.4306, 0.2773, 0.8285], ["Mg", 0.8442, 0.8292, 0.6517], ["O", 0.6908, 0.3511, 0.7874], ["Dy", 0.3107, 0.2985, 0.9359], ["Mg", 0.6788, 0.9165, 0.7728], ["O", 0.8821, 0.8236, 0.8965], ["Dy", 0.496, 0.3583, 0.7753], ["O", 0.6809, 0.3524, 0.9606], ["O", 0.1731, 0.3324, 0.963], ["O", 0.707, 0.5715, 0.8624], ["O", 0.6197, 0.7507, 0.7427], ["Dy", 0.036, 0.4304, 0.8646], ["Mg", 0.5658, 0.8784, 0.8316], ["O", 0.9947, 0.0005, 0.6305], ["O", 0.3938, 0.3828, 0.8938], ["Mg", 0.9608, 0.7954, 0.9334], ["Dy", 0.009, 0.3034, 0.9341], ["O", 0.3299, 0.6894, 0.9607], ["Dy", 0.346, 0.3395, 0.6537], ["O", 0.1748, 0.3394, 0.6294], ["O", 0.133, 0.8312, 0.9593], ["O", 0.6804, 0.0623, 0.8002], ["O", 0.6899, 0.2979, 0.8458], ["Mg", 0.0374, 0.0696, 0.7071], ["Dy", 0.7612, 0.6944, 0.7651], ["O", 0.6779, 0.3461, 0.628], ["O", 0.6761, 0.8213, 0.6302], ["Mg", 0.8963, 0.6551, 0.8799], ["O", 0.482, 0.7713, 0.792], ["Dy", 0.9581, 0.0375, 0.8796], ["O", 0.85, 0.9158, 0.7856], ["O", 0.1764, 0.828, 0.6304], ["O", 0.8439, 0.5213, 0.6747], ["O", 0.5189, 0.5172, 0.6297], ["O", 0.4781, 0.9552, 0.6291], ["Mg", 0.6349, 0.6482, 0.944], ["Dy", 0.6629, 0.186, 0.9339], ["Mg", 0.8367, 0.6526, 0.6991], ["O", 0.5078, 0.8179, 0.6784], ["O", 0.482, 0.4802, 0.96], ["O", 0.9326, 0.7067, 0.7967], ["O", 0.6851, 0.6815, 0.6837], ["Dy", 0.8278, 0.1718, 0.7123], ["O", 0.3843, 0.5184, 0.6817], ["Dy", 0.7894, 0.5128, 0.8225], ["O", 0.016, 0.5172, 0.6282], ["Mg", 0.8634, 0.0856, 0.818], ["Mg", 0.683, 0.748, 0.8744], ["O", 0.3202, 0.8586, 0.9145], ["Mg", 0.8461, 0.5144, 0.9474], ["Mg", 0.6816, 0.5005, 0.6492], ["O", 0.1651, 0.5042, 0.9033], ["O", 0.257, 0.5557, 0.7352], ["O", 0.1146, 0.9947, 0.7353], ["Dy", 0.4353, 0.5753, 0.8127], ["O", 0.815, 0.6685, 0.9601], ["O", 0.2416, 0.4504, 0.8433], ["Mg", 0.3451, 0.849, 0.6609], ["O", 0.3126, 0.391, 0.7848], ["O", 0.3321, 0.1684, 0.6277], ["Dy", 0.5178, 0.8367, 0.9354], ["O", 0.8272, 0.1693, 0.9599], ["Mg", 0.3206, 0.9785, 0.9461], ["Dy", 0.1995, 0.2282, 0.8227], ["Mg", 0.2541, 0.0031, 0.7644], ["O", 0.1583, 0.1689, 0.6762], ["O", 0.6176, 0.0051, 0.9047], ["O", 0.9389, 0.2133, 0.8528], ["O", 0.5151, 0.1848, 0.8996], ["O", 0.8483, 0.1677, 0.6289], ["O", 0.001, 0.4898, 0.9609], ["Dy", 0.1591, 0.6603, 0.9323], ["O", 0.6634, 0.8198, 0.9624], ["Mg", 0.0471, 0.6716, 0.7693], ["O", 0.8505, 0.2955, 0.9025]]}, "definitions": "The barrier for holes is the channel's valence edge less the insulator's, and that for electrons is the insulator's conduction edge less the channel's. By our own rule, the glass's valence edge passes over one filled level for every 20 anions, which in oxides usually puts it 0.2 to 0.7 eV under the highest, and with nitrogen can put it further. Its conduction edge passes over up to as many empty levels that are spread over fewer than ten atoms.", "run_times": ["r²SCAN and HSE06 on the channel's crystal in our DFT code (4 atoms): 11 s on 16 vCPUs (Intel Xeon).", "melt, quench and vibrations of the glass with PET-MAD, 6 runs (108 atoms): 1,722 to 2,283 s each on 4 vCPUs (AMD EPYC).", "r²SCAN relaxation of the glass in our DFT code, 6 runs (108 atoms): 106 to 347 s each on 16 vCPUs (AMD EPYC, Intel Xeon).", "levels of the glass in our DFT code, once with HSE06 and twice with dielectric-dependent PBE0, 6 runs (108 atoms): 247 to 714 s each on 16 vCPUs (AMD EPYC, Intel Xeon).", "melt and quench of the insulator on the channel with PET-MAD, 10 runs (294 atoms): 1,310 to 3,561 s each on 16 vCPUs (AMD EPYC).", "r²SCAN relaxation of the stack in our DFT code, 10 runs (384 atoms): 302 to 1,383 s each on 16 vCPUs (AMD EPYC, Intel Xeon)."]}